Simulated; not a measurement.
{"formula": "NdSeCl", "space_group": "Pnma", "property": "effective masses", "method": {"name": "r²SCAN+rVV10 without spin–orbit coupling or phonons, as the bare bands' conductivity masses, averaged over each edge's carriers at 300 K", "program": "Our DFT code and BoltzTraP2 26.3.1", "known_error": "We have no test with 4f electrons in the core, and in our tests against HSE06 with spin–orbit coupling, r²SCAN's mean masses were 8% off for the electrons of 12 semiconductors and 13% off for the holes of nine, which were mostly too light."}, "notes": ["A carrier's mass is the harmonic mean over directions.", "The distance to the next band is the least at one k-point, among the states within 0.1 eV of the edge.", "Real 4f levels, which are left out, can lie within the gap, and then take the place of a band edge.", "Values are capped at 50 mₑ. A heavier mass is only rough, and the interpolation's noise can make it far too light.", "Coordinates of k are in the reciprocal axes of the conventional cell.", "The remaining notes are on the crystal's structure and ground state.", "Nd is calculated as trivalent, with its 4f electrons held in the core, so their moment and levels are left out. Its PAW file is pslibrary's, regenerated with an added f projector that was set by agreement with VASP.", "The gap in r²SCAN+rVV10 is usually too narrow, but the 4f levels that are left out, above all Pr's and Tb's, can really lie inside a wide gap, and make the real one narrower still."], "structure": {"cell": {"a": 13.806, "b": 4.393, "c": 5.655}, "sites": [["Nd", "4c", 0.1495, 0.25, 0.0413], ["Se", "4c", 0.2106, 0.25, 0.5432], ["Cl", "4c", 0.4693, 0.25, 0.7178]], "relaxed_in": "r²SCAN+rVV10", "starting_structure": "a calculated one from the Open Quantum Materials Database"}, "values": {"electron_mass_mₑ": 1.1, "electron_masses_by_direction_mₑ": {"along b": 0.94, "along c": 1.1, "along a": 1.4}, "electron_density_of_states_mass_mₑ": 2.8, "effective_density_of_conduction_states_at_300_K_per_cm3": 1.2e+20, "conduction_bottom_at": "near k = (0, 0.23, 0.14)", "distance_to_the_next_conduction_band_eV": 0.07, "hole_mass_mₑ": 0.52, "hole_masses_by_direction_mₑ": {"along c": 0.24, "along b": 0.62, "along a": "over 50"}, "hole_density_of_states_mass_mₑ": 1.4, "effective_density_of_valence_states_at_300_K_per_cm3": 4.1e+19, "valence_top_at": "Γ", "distance_to_the_next_valence_band_eV": 0.0}, "ground_state": {"method": "r²SCAN+rVV10", "program": "our DFT code", "energy_above_hull_meV_per_atom": 35, "magnetic_order_without_4f_moments": "none"}, "notes_on_the_results": {"notes": ["Holes, whose edge lies at Γ: 0.24 mₑ along c, 0.62 along b and 91 along a, with a harmonic mean of 0.52. Their density-of-states mass, with all bands and valleys, is 1.38 mₑ. At the edge's own wavevector, the next band lies 0.02 eV lower. Among the states within 0.1 eV of the edge, that vertical distance falls to zero.", "The remaining notes are on the crystal's structure and ground state.", "The crystal lies 35 meV per atom above another structure of this formula, one built by analogy with a form of LaSeCl, in space group Pnma too but with its atoms arranged differently."]}, "run_times": {"this_property": ["Our DFT code, r²SCAN+rVV10 single point with band energies, 6 runs (12 atoms, 24 k-points): from 9 s (bands at 42 k-points) to 54 s (bands at 320 k-points) on 16 vCPUs (Intel Xeon), summing to 3.7 min.", "Our DFT code, r²SCAN+rVV10 single point with band energies (12 atoms, 24 k-points, bands at 1 k-point): 15 s on 4 vCPUs (Intel Xeon).", "BoltzTraP2, band interpolation and Boltzmann transport (12 atoms, 7 bands, 727 irreducible k-points): 24 s on 4 vCPUs (Intel Xeon).", "Together these used 62 vCPU-minutes."]}}